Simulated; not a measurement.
{"formula": "LiTlPbF6", "space_group": "P312", "property": "Bader charges", "method": {"name": "r²SCAN, with Bader's analysis of the density", "program": "our DFT code", "known_error": "In our tests on over 100 crystals, our DFT code's and VASP's mean charges of an element differed by 0.01 e in the median, and by about 0.3 e at most, in perchlorates, where our DFT code's match a calculation with all the electrons."}, "notes": ["A Bader charge is not an oxidation state: in a salt it's usually smaller, and in an alloy it also counts how the atoms share the space.", "Our own script averages the atoms' charges, and gives any maximum of the density on a bond between two like atoms of a non-metal or metalloid to those atoms.", "The values leave out spin–orbit coupling.", "The remaining notes are on the crystal's structure and ground state.", "The gap of a halide in r²SCAN is typically 25 to 35% too narrow, by our tests."], "structure": {"cell": {"a": 5.482, "c": 5.301}, "sites": [["Li", "1a", 0, 0, 0], ["Tl", "1c", "1/3", "2/3", 0], ["Pb", "1f", "2/3", "1/3", 0.5], ["F", "6l", 0.0168, 0.3164, 0.2187]], "relaxed_in": "r²SCAN", "starting_structure": "a calculated one from the Alexandria database"}, "values": {"mean_charges_e": {"Li": 0.92, "Tl": 1.92, "Pb": 1.66, "F": -0.75}, "mean_basin_volumes_Å3": {"Li": 3.0, "Tl": 15.2, "Pb": 22.4, "F": 16.1}}, "ground_state": {"method": "r²SCAN", "program": "our DFT code", "energy_above_hull_meV_per_atom": 51, "magnetic_order": "none"}, "run_times": {"this_property": ["Our DFT code, r²SCAN single point with Bader charges (9 atoms, 7×7×7 k-mesh): 24 s on 4 vCPUs (Intel Xeon)."]}}